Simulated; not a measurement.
{"formula": "K2AgRuBr6", "space_group": "R-3m", "property": "relaxed structure and formation energy", "method": {"name": "r²SCAN+rVV10", "program": "dft"}, "notes": ["A learned potential took the relaxation's first steps, and DFT finished it. No distortion of lower symmetry was looked for, except any that an order of spins or orbitals brings, so the crystal may be unstable against one.", "The hull is built from a list of measured and predicted phases of these elements, in the same method. Most of those were relaxed by a learned potential and then loosely by DFT, which in a few left the potential's cell as it was.", "In our tests the cohesive energies of 22 transition metals missed by 0.4 eV per atom on average, and a compound carries its elements' errors in proportion.", "A label such as K1 counts that element's sites, in the structure's order.", "The formation energy is relative to bcc K, fcc Ag, hcp Ru and solid Br₂.", "Our list of phases has no other structure of this formula, so none was compared.", "Its gap is called direct or indirect in the zone of the magnetic cell, which is twice as large as the crystal's primitive cell and folds its bands.", "Without a U, the gap in r²SCAN+rVV10 of a compound with moments on an open d shell can be several times too narrow.", "The calculation leaves out spin–orbit coupling, which is strong on Ru, and can change or remove the moments, and with them the order and any gap.", "r²SCAN+rVV10 can choose the wrong magnetic order, or give one to a crystal that really has none."], "caution": "Some of these results are doubtful; see the notes after them.", "structure": {"cell": {"a": 7.347, "c": 37.728}, "sites": [["K", "6c", 0, 0, 0.1235], ["K", "6c", 0, 0, 0.3005], ["Ag", "6c", 0, 0, 0.4169], ["Ru", "3a", 0, 0, 0], ["Ru", "3b", 0, 0, 0.5], ["Br", "18h", 0.1609, 0.8391, 0.0389], ["Br", "18h", 0.1676, 0.8324, 0.4633]], "relaxed_in": "r²SCAN+rVV10", "before_relaxation": {"source": "a calculated one from the Alexandria database", "space_group": "R-3m", "cell": {"a": 7.425, "c": 39.716}, "sites": [["K", "6c", 0, 0, 0.1275], ["K", "6c", 0, 0, 0.3043], ["Ag", "6c", 0, 0, 0.4151], ["Ru", "3a", 0, 0, 0], ["Ru", "3b", 0, 0, 0.5], ["Br", "18h", 0.16, 0.84, 0.0376], ["Br", "18h", 0.1619, 0.8381, 0.4631]]}}, "values": {"formation_energy_eV_per_atom": -1.001, "energy_above_hull_meV_per_atom": 46, "cohesive_energy_eV_per_atom": 3.06, "band_gap_eV": 0.48, "gap_is_direct": false, "least_direct_gap_eV": 0.52, "density_g_per_cm3": 4.33, "volume_Å3_per_atom": 29.39, "magnetic_order": "antiferromagnetic", "kind_of_order_is_decided_in_this_method": false, "net_moment_μB_per_formula_unit": 0.0, "dimensions_of_bonding": 3, "is_polar": false, "nearest_neighbours_Å": {"Ru–Br": 2.52, "Ag–Br": 2.76, "K–Br": 3.48}, "neighbours": {"K1": "12 Br (9 at 3.68 and 3 at 3.79 Å) [KBr₁₂ anticuboctahedron]", "K2": "9 Br (3 at 3.48 and 6 at 3.68 Å) [3 more Br at 4.23 Å]", "Ag": "6 Br (3 at 2.76 and 3 at 2.77 Å) and 1 Ru at 3.14 Å [AgBr₆ octahedron, angles 84 to 95°]", "Ru1": "6 Br at 2.52 Å [RuBr₆ octahedron]", "Ru2": "6 Br at 2.54 Å and 2 Ag at 3.14 Å [RuBr₆ octahedron, angles 87 to 93°]", "Br1": "1 Ru at 2.52 Å, 1 Ag at 2.77 Å (Ru–Br–Ag 178°) and 4 K (1 at 3.48, 2 at 3.68 and 1 at 3.79 Å)", "Br2": "1 Ru at 2.54 Å, 1 Ag at 2.76 Å (Ru–Br–Ag 72°) and 3 K at 3.68 Å"}, "lowest_mixture_of_other_formulas": [{"formula": "K3Ru2Br9", "space_group": "P6_3/m", "share_of_atoms": 0.7, "formation_energy_eV_per_atom": -1.089, "structure_is_by_analogy": true}, {"formula": "AgBr", "space_group": "Fm-3m", "share_of_atoms": 0.2, "formation_energy_eV_per_atom": -0.436, "structure_is_from": "the Materials Project"}, {"formula": "KBr", "space_group": "Fm-3m", "share_of_atoms": 0.1, "formation_energy_eV_per_atom": -1.979, "structure_is_from": "the Materials Project"}], "energy_above_that_mixture_meV_per_atom": 46}, "notes_on_the_results": {"notes": ["Through its 6 Br, Ag shares a face with 1 Ru, and corners with 3 Ru. Through its 6 Br, Ru1 shares corners with 6 Ag. Through its 6 Br, Ru2 shares faces with 2 Ag. That count leaves out K.", "The magnetic order is undecided, since the lowest states are too close to rank with confidence. The spins lie 7.3 Å or more apart and hardly couple, so they would be paramagnetic at all but the lowest temperatures.", "The gap depends on the order: in r²SCAN+rVV10 and on the same k-points, another state, with a net moment of 1.0 μB per formula unit, has a gap that is 0.14 eV narrower."], "on_the_method": {"known_error": "On compounds with a large volume per atom in our tests, it missed measured formation enthalpies by 0.06 eV per atom and volumes by 1.7% on average. Its competing phases and elements may have used any of our builds. Put on one zero, their energies agreed within 0.13 meV per atom in nine of ten, but about one magnetic run in fifty ended in another state."}}, "run_times": {"relaxation_and_ground_state": ["The learned potential PET-MAD, first guess at the structure, which DFT may not use (20 atoms): 11 s on 4 vCPUs (AMD EPYC).", "r²SCAN+rVV10 single point, 4 runs (20 atoms, 25 k-points): from 9 s (light settings) to 71 s (spin-polarised) on 4 vCPUs (Intel Xeon), summing to 2.1 min.", "r²SCAN+rVV10 single point, 11 runs (spin-polarised): from 10 s (20 atoms, 36 k-points, light settings) to 2.2 min (40 atoms, 18 k-points, light settings) on 16 vCPUs (Intel Xeon), summing to 9.6 min.", "r²SCAN+rVV10 relaxation (20 atoms, 32 k-points, spin-polarised, 6 steps): 27 s on 16 vCPUs (Intel Xeon).", "r²SCAN+rVV10 single point with band energies, 2 runs (40 atoms, 32 k-points, spin-polarised): 80 s (bands at 10 k-points) and 4.0 min (bands at 57 k-points) on 16 vCPUs (Intel Xeon).", "Together these used 4.2 vCPU-hours."]}}